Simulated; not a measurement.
{"formula": "KCuO", "space_group": "I4/mmm", "property": "Seebeck coefficient against doping and temperature", "of": {"carriers": "electrons"}, "method": {"name": "Boltzmann equation at a constant relaxation time, on r²SCAN's bands with spin–orbit coupling", "program": "The DFT code and BoltzTraP2 26.3.1", "known_error": "In our only tests with gaps over 1 eV in r²SCAN, on three oxides and TiCoSb, whose gaps reach 2.2 eV, it fell short of all 14 measured coefficients, typically by a third."}, "notes": ["BoltzTraP2 interpolated the bands from 114 k-points that symmetry leaves distinct, and misses further points near the edges by about 1 meV.", "Each mass is that of one parabolic band with as many electrons and the same conductivity or Seebeck coefficient.", "The values without an axis are for grains of all orientations side by side.", "While one sign of carrier conducts, the coefficient depends on how the relaxation time changes with energy, and not on its length. The second set of values has scattering in proportion to the density of states, which in doped crystals missed measurements by more, nearly always falling short, and sometimes had the wrong sign.", "The highest power factor is sought among the dopings of 10¹⁷ to 10²¹ per cm³ that give the coefficient the carriers' own sign, and leave the Fermi level within 0.5 eV of the gap.", "Doping only moves the Fermi level in the static crystal's bands, which is crude at 10²¹ per cm³. Phonon drag and polarons are left out, and whether the crystal can be so doped or so heated isn't calculated.", "The remaining notes are on the crystal's structure and ground state.", "r²SCAN puts Cu's and Ag's filled d levels too high, so such a compound's gap is typically 0.8 to 1.5 eV too narrow, and can close."], "caution": "Some of these results are doubtful; see the notes after them.", "values": {"net_doping_per_cm3": [1e+18, 1e+19, 1e+20, 1e+21], "seebeck_coefficient_microvolt_per_K": {"300 K": [-522, -329, -161, -40], "600 K": [-627, -430, -239, -75], "900 K": [-676, -478, -283, -102]}, "seebeck_coefficient_with_scattering_by_density_of_states_microvolt_per_K": {"300 K": [-421, -231, -93, -19], "600 K": [-550, -354, -176, -40], "900 K": [-614, -417, -227, -65]}, "seebeck_coefficient_by_axis_microvolt_per_K": {"a": {"300 K": [-522, -329, -160, -37], "600 K": [-624, -426, -235, -68], "900 K": [-670, -472, -276, -92]}, "c": {"300 K": [-515, -327, -191, -72], "600 K": [-685, -488, -301, -135], "900 K": [-754, -556, -360, -172]}}, "conductivity_over_relaxation_time_1e18_per_ohm_m_s": {"300 K": [0.041, 0.4, 3.7, 29], "600 K": [0.035, 0.35, 3.4, 28], "900 K": [0.031, 0.31, 3.0, 25]}, "conductivity_over_relaxation_time_by_axis_1e18_per_ohm_m_s": {"a": {"300 K": [0.059, 0.58, 5.4, 40], "600 K": [0.05, 0.49, 4.8, 37], "900 K": [0.043, 0.43, 4.2, 33]}, "c": {"300 K": [0.0056, 0.054, 0.47, 8.2], "600 K": [0.006, 0.06, 0.61, 8.9], "900 K": [0.0073, 0.073, 0.76, 9.7]}}, "undoped_seebeck_coefficient_microvolt_per_K": {"900 K": -885}, "undoped_seebeck_coefficient_with_scattering_by_density_of_states_microvolt_per_K": {"900 K": -919}, "undoped_seebeck_coefficient_by_axis_microvolt_per_K": {"a": {"900 K": -963}, "c": {"900 K": -288}}, "undoped_conductivity_over_relaxation_time_1e18_per_ohm_m_s": {"900 K": 0.0008}, "undoped_conductivity_over_relaxation_time_by_axis_1e18_per_ohm_m_s": {"a": {"900 K": 0.0011}, "c": {"900 K": 0.00028}}, "undoped_carriers_of_each_sign_per_cm3": {"900 K": 2.4e+16}, "fermi_level_above_the_conduction_band_bottom_eV": {"300 K": [-0.08, -0.02, 0.06, 0.24], "600 K": [-0.24, -0.12, 0.01, 0.23], "900 K": [-0.42, -0.24, -0.05, 0.21]}, "conductivity_mass_in_electron_masses": {"300 K": [0.69, 0.7, 0.75, 0.96], "600 K": [0.8, 0.81, 0.83, 1.0], "900 K": [0.9, 0.91, 0.93, 1.1]}, "seebeck_mass_in_electron_masses": {"300 K": [1.2, 1.3, 1.5, 1.3], "600 K": [1.4, 1.4, 1.4, 1.3], "900 K": [1.4, 1.4, 1.4, 1.2]}, "highest_power_factor_over_relaxation_time_1e10_W_per_m_K2_s": {"300 K": 10, "600 K": 23, "900 K": 33}, "doping_at_that_power_factor_per_cm3": {"300 K": 2e+20, "600 K": 3e+20, "900 K": 4e+20}, "seebeck_coefficient_at_that_power_factor_microvolt_per_K": {"300 K": -132, "600 K": -156, "900 K": -171}, "gap_of_these_bands_eV": 1.6}, "structure": {"cell": {"a": 9.246, "c": 5.487}, "sites": [["K", "8i", 0.3105, 0, 0], ["Cu", "8h", 0.3609, 0.3609, 0], ["O", "8j", 0.2218, 0.5, 0]], "relaxed_in": "r²SCAN", "starting_structure": "a measured one from the Crystallography Open Database"}, "ground_state": {"method": "r²SCAN", "program": "dft", "energy_above_hull_meV_per_atom": 0, "magnetic_order": "none"}, "notes_on_the_results": {"notes": ["The bands have a gap of 1.60 eV, against a gap of 1.60 eV without spin–orbit coupling.", "Within 0.3 eV of their bottom, the conduction bands have minima at Γ (one valley).", "The undoped values hang on the gap, and the coefficient above all on the assumption that electrons and holes have the same relaxation time. At 900 K they hold only for a perfect crystal, since a real one's defects can outnumber so few carriers. At 900 K the coefficient can be tens of μV/K off, since the sums count no state over 18 kT from the Fermi level. At 300 and 600 K the gap is too wide for the sums to give them."]}, "run_times": {"this_property": ["r²SCAN+SOC single point with band energies, 3 runs (12 atoms, 45 k-points): from 11 s (bands at 39 k-points) to 21 s (bands at 89 k-points) on 16 vCPUs (AMD EPYC), summing to 45 s.", "BoltzTraP2, band interpolation and Boltzmann transport (12 atoms, 9 bands, 114 irreducible k-points): 4 s on 4 vCPUs (AMD EPYC).", "BoltzTraP2, band interpolation and search for valleys (12 atoms, 9 bands, 114 irreducible k-points): 3 s on 4 vCPUs (AMD EPYC).", "Together these used 12 vCPU-minutes."]}}